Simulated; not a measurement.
{"material": "amorphous Al₀.₇Ge₀.₃O₁.₆₅ on 4H-SiC", "family": "amorphous insulators on GaN and silicon carbide", "design": {"channel": "4H-SiC", "host": "Al", "guest": "Ge", "share": 0.3, "nitrogen": 0}, "what": "band alignment of amorphous Al₀.₇Ge₀.₃O₁.₆₅ on 4H-SiC(0001)", "method": "The line-up is the mean of 10 stacks in r²SCAN, and the insulator's edges are the median of 6 vibrating cells in dielectric-dependent PBE0. All were quenched with the learned potential PET-MAD. The channel's edges are HSE06's, with spin–orbit coupling. The code is our DFT code, but for the channel's lattice and spin–orbit shift and the permittivity, which are VASP's. The interfaces are abrupt, with no interlayer. A stack has a gap if r²SCAN gives it over 0.3 eV at its one k-point. The others are averaged in, and the barriers are unsound if they are the majority. VASP is version 6.6.1, in our patched build r9 for the channel, and our patched build r10 for the permittivity. Stacks and cells of the glass are tested by their structures, with limits of our own, and those that fail are left out of the means. A stack fails if no chain of bonds leads through its insulator, if it holds a molecule of N₂, or if it partly crystallised. A cell of the glass fails for either of the last two reasons, and also counts as partly crystallised if neighbouring cations' bond-order vectors q₆ overlap by over 0.5 on average. One with a bond between two anions is also run in r²SCAN on 2×2×2 k-points, and fails unless it has a gap of at least 0.5 eV there. Any that fail several tests are counted under only one. The method's own check against measurements was made without these tests. PET-MAD gives forces in two ways, as the gradient of its energy and by a quicker direct prediction, which needn't agree with it. The glass alone was quenched with the gradient. The stacks, and the glasses in the method's own check against measurements, were quenched with the direct forces. On average, the middles of the stacks' films are 102% as dense as the glass. In 5 of the 10 stacks that count, a cation is bonded to only a few of the film's anions, all on one side, and so may be reduced. The optical permittivity is from r²SCAN in VASP.", "check_against_measurements": {"summary": "Barriers for holes were compared with 18 photoemission values from three groups, mostly of simple oxides on GaN. A change of insulator within one group's values was 0.63 eV off, against 1.03 eV for predicting no change, but among the metal oxides alone it was hardly better than predicting no change. Barriers for electrons failed the same check (1.6 eV off, no better than no change), and oxynitrides, the interface's own dipole and the other properties are unchecked.", "properties": {"barrier for holes": {"bar": "missed, with an error in a change of 0.63 eV, where 0.5 was allowed and predicting no change gives 1.03", "least_change_taken_as_resolved": "0.65 eV"}}, "failed": {"barrier for electrons": "an error in a change of 1.63 eV, against a bar of 0.50 and 1.60 for predicting no change"}}, "known_limit": "Against 12 measured cases on GaN and SiC, ten of this method's conduction edges were within about 0.8 eV, as often high as low. MgO's was about 3 eV too low, and that of an oxide of Al and Ti 1.5 eV too high. So a change in the barrier for electrons between insulators was no better than predicting none.", "caveats": ["By our own rule, a cell is partly crystallised if its cations' strongest Bragg peak is over half a perfect crystal's. Glassy ones have 0.15 to 0.4 of it, and some lie between.", "The hybrid's gaps of these glasses can miss those of real films by about 2 eV either way. Silica's is 9.9 eV against a measured 8.9 (Afanas'ev and Stesmans, 2000), and MgO's barriers on GaN are 2.3 eV for holes and 0.1 for electrons, against a measured 1.2 and 2.8 (Supardan and colleagues, 2019)."], "percent_of_stacks_with_a_gap": 50.0, "channel_gap_ev": 3.137, "values": {"electron_barrier_ev": null, "hole_barrier_ev": null, "insulator_gap_ev": 6.713, "density_g_cm3": 3.229, "optical_permittivity": 2.636}, "standard_errors_of_sampling": {"electron_barrier_ev": null, "hole_barrier_ev": null, "insulator_gap_ev": 0.145, "density_g_cm3": 0.085, "optical_permittivity": 0.053}, "tests_of_the_structures": {"stacks": {"calculated": 10, "passed": 10}, "cells_of_the_glass": {"calculated": 6, "passed": 6}}, "definitions": "The barrier for holes is the channel's valence edge less the insulator's, and that for electrons is the insulator's conduction edge less the channel's. By our own rule, the glass's valence edge passes over one filled level for every 20 anions, which in oxides usually puts it 0.2 to 0.7 eV under the highest, and with nitrogen can put it further. Its conduction edge passes over up to as many empty levels that are spread over fewer than ten atoms.", "notes_on_the_results": {"why_null": "Values of electron_barrier_ev and hole_barrier_ev that aren't known to be sound are left out."}, "run_times": ["r²SCAN and HSE06 on the channel's crystal in our DFT code (8 atoms): 8 s on 16 vCPUs (Intel Xeon).", "melt and quench of the insulator on the channel with PET-MAD, 10 runs (294 atoms): 776 to 1,284 s each on 16 vCPUs (AMD EPYC, Intel Xeon).", "r²SCAN relaxation of the stack in our DFT code, 10 runs (390 atoms): 145 to 446 s each on 16 vCPUs (AMD EPYC, Intel Xeon).", "melt, quench and vibrations of the glass with PET-MAD, on its energy's gradient, 6 runs (122 atoms): 2,805 to 4,140 s each on 4 vCPUs (AMD EPYC, Intel Xeon).", "r²SCAN relaxation of the glass in our DFT code, 6 runs (122 atoms): 153 to 290 s each on 16 vCPUs (AMD EPYC, Intel Xeon).", "levels of the glass in our DFT code, once with HSE06 and twice with dielectric-dependent PBE0, 6 runs (122 atoms): 245 to 768 s each on 16 vCPUs (AMD EPYC, Intel Xeon)."]}